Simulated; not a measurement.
{"formula": "CsGdCdSe3", "space_group": "Cmcm", "property": "relaxed structure and ground state", "method": {"name": "BLYP", "program": "dft", "in_general": "The crystal is relaxed with density functional theory in a plane-wave PAW code, using BLYP, a GGA functional, with spin. DFT starts from a learned potential's guess (PET-MAD or PET-OMat) where that lies near the starting structure, and from the starting structure too where the guess goes far. A few collinear magnetic orders are tried wherever a moment survives, and the relaxation keeps the starting symmetry unless such an order lowers it. All this is at 0 K, for perfectly ordered crystals, without zero-point energy, spin–orbit coupling, a Hubbard U or long-range dispersion forces."}, "values": {"volume_Å3_per_atom": 36.04, "density_g_per_cm3": 4.91, "formation_energy_eV_per_atom": -1.433, "band_gap_eV": 1.24, "least_direct_gap_eV": 1.24, "magnetic_order": "antiferromagnetic", "net_spin_moment_μB_per_formula_unit": 0.0, "largest_atomic_spin_moment_μB": 6.87}, "structure": {"cell": {"a": 4.444, "b": 16.804, "c": 11.585}, "sites": [["Cs", "4c", 0, 0.2583, 0.25], ["Gd", "4a", 0, 0, 0], ["Cd", "4c", 0, 0.5395, 0.25], ["Se", "4c", 0, 0.9422, 0.25], ["Se", "8f", 0, 0.3855, 0.5486]], "relaxed_in": "BLYP", "starting_structure": "a measured one from the Crystallography Open Database", "before_relaxation": {"space_group": "Cmcm", "cell": {"a": 4.278, "b": 15.832, "c": 11.155}, "sites": [["Cs", "4c", 0, 0.2577, 0.25], ["Gd", "4a", 0, 0, 0], ["Cd", "4c", 0, 0.5417, 0.25], ["Se", "4c", 0, 0.9404, 0.25], ["Se", "8f", 0, 0.3786, 0.5471]]}}, "measured": ["Measured at 153 K: a = 4.278 Å, b = 15.832 Å and c = 11.155 Å (Mitchell et al., Inorganic Chemistry, 2003; COD 4313792). The relaxed volume is 14.5% larger. In the measured cell, the relaxed fractional coordinates put every atom within 0.12 Å of its measured place."], "notes_on_the_results": {"notes": ["Relaxed CsGdCdSe₃: space group Cmcm, 12 atoms in the primitive cell, 36.04 Å³ per atom, 4.91 g/cm³", "Neighbours: Cs has 8 Se (2 at 3.81, 4 at 4.03 and 2 at 4.07 Å). Gd has 6 Se (4 at 2.99 and 2 at 3.05 Å) [GdSe₆ octahedron, angles 84 to 96°]. Cd has 4 Se (2 at 2.65 and 2 at 2.76 Å) [CdSe₄ tetrahedron, angles 106 to 123°]. Se1 has 2 Cd at 2.76 Å (107° apart), 2 Gd at 3.05 Å and 2 Cs at 3.81 Å. Se2 has 1 Cd at 2.65 Å, 2 Gd at 2.99 Å and 3 Cs (2 at 4.03 and 1 at 4.07 Å). The shortest Gd–Cd distance is 3.71 Å.", "Formation energy: −1.433 eV per atom, from bcc Cs (space group Im-3m), hcp Gd (space group P6_3/mmc, antiferromagnetic in BLYP, unlike the real metal), hcp Cd (space group P6_3/mmc) and trigonal Se (space group P3_121).", "Magnetism: antiferromagnetic, with no net moment. Spins are opposed in all of the Gd–Gd pairs at 4.44 Å and in all at 5.79 Å. The spins form alternating (112) layers, 3.5 Å apart. The pairs that Se bridges at over 140° are Gd–Se–Gd at 5.79 Å (143°), all opposed. The moments within atomic spheres, whose radii are about 0.4 of each atom's shortest bond and so grow with it, are Gd ±6.87 μB.", "This is the lowest state found from nine collinear starts. On the structure relaxed from parallel spins, rougher runs with fewer k-points give the states these energies in meV per Gd, by the share of Gd–Gd pairs that are opposed: this order (all at 4.44 Å, all at 5.79 Å and half at 8.69 Å), −4.9; all at 4.44 Å, half at 5.79 Å and half at 8.69 Å, −4.3; all at 4.44 Å, none at 5.79 Å and half at 8.69 Å, −3.7; none at 4.44 Å, all at 5.79 Å and all at 8.69 Å, −1.4; parallel, 0. With the full k-points, and relaxed only where that promised a gain, this state lies 4.5 meV per Gd below parallel spins. This order promised next to none, so its structure is the one to which the parallel start relaxed. The list leaves out further states, from −1.4 up.", "Band gap (BLYP): 1.24 eV, direct. That is in the zone of the magnetic cell, which is twice as large as the crystal's primitive cell and folds its bands."]}, "run_times": {"this_calculation": ["BLYP single point, 13 runs (spin-polarised): from 10 s (12 atoms, 20 k-points, light settings) to 24 s (24 atoms, 12 k-points, light settings) on 4 vCPUs (AMD EPYC), summing to 3.5 min.", "BLYP relaxation, 2 runs (12 atoms, 24 k-points, spin-polarised): 28 s (4 steps) and 35 s (7 steps) on 4 vCPUs (AMD EPYC).", "BLYP relaxation, 3 runs (spin-polarised, 2 steps): from 13 s (12 atoms, 120 k-points) to 42 s (24 atoms, 72 k-points) on 16 vCPUs (AMD EPYC), summing to 89 s.", "BLYP single point with band energies, 2 runs (24 atoms, 72 k-points, spin-polarised): 49 s (bands at 37 k-points) and 75 s (bands at 54 k-points) on 16 vCPUs (AMD EPYC).", "Together these used 75 vCPU-minutes."]}}